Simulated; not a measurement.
{"formula": "Bi12NbO20", "space_group": "I23", "property": "lattice thermal conductivity", "of": {"temperature_K": 600}, "method": {"name": "the phonons' Boltzmann equation with three-phonon, four-phonon and isotope scattering but none by electrons, and wave-like tunnelling between branches, on forces from r²SCAN", "program": "The DFT code, phono3py 4.13 and FourPhonon 1.3, with our own scripts for the force constants", "known_error": "In our tests near 300 K, some in PBEsol, crystals that were too anharmonic for this method or had imaginary modes came out at 0.3 to 4 times the measured value."}, "notes": ["The crystal is taken as perfectly ordered, and any mixing of its elements on one kind of site, as in a solid solution, would usually lower the conductivity, and greatly if their masses differ widely.", "In r²SCAN the crystal has no gap, or one of under 0.1 eV. Heat that electrons carry, which is most of a good metal's, is left out, and so is their scattering of phonons. In our test, InAs, InSb and black phosphorus, whose calculated gaps are under 0.1 eV, came within 13% of their measured conductivities. Cu, TiC and θ-TaN came within 15% of the lattice's part in published calculations that have that scattering, but W was 4 times as high. Al was about 2 to 3.5 times as high as published even without it. TiN, HfN, TaC and NbC, which were checked for their high values, were 4 to 9 times as high as published lattice parts.", "The supercells' electrons are smeared by 0.2 eV, which weakens any anomaly that comes from the Fermi surface.", "Wavevectors q are in the reciprocal axes of the conventional cell.", "The vibrations are calculated without spin–orbit coupling, which can shift them with such heavy atoms."], "caution": "Some of these results are doubtful; see the notes after them.", "values": {"conductivity_W_per_m_K": null}, "structure": {"cell": {"a": 10.313}, "sites": [["Bi", "24f", 0.0211, 0.1768, 0.3246], ["Nb", "2a", 0, 0, 0], ["O", "8c", 0.1914, 0.1914, 0.1914], ["O", "8c", 0.396, 0.396, 0.396], ["O", "24f", 0.0096, 0.366, 0.7463]], "relaxed_in": "r²SCAN", "starting_structure": "a guess, made by putting other elements into another crystal's structure, and relaxing or resizing it with learned potentials"}, "ground_state": {"method": "r²SCAN", "program": "dft", "energy_above_hull_meV_per_atom": 31, "magnetic_order": "none"}, "notes_on_the_results": {"notes": ["The conductivity isn't settled, since at 600 K the calculated widths of its phonons are on average 11.6% of their frequencies, and we trust this perturbation theory only up to 8%. The fitted force constants give no imaginary phonon.", "The solution itself came to 0.77 W/(m K), as a mean over directions. That and the figures below may be far off, and count as no values. In our tests, crystals that were too anharmonic mostly came out at 0.4 to 0.9 times their measured conductivities, but CuI at 4 times. The force constants were fitted to the forces in 44 randomly displaced supercells, without the long-range forces of Born charges, which need a gap.", "The heat capacity is 2.38 MJ/(m³ K). In displacements as large as classical thermal motion's, the cubic forces are 26% of the harmonic ones. The strongest bonds set that figure, which says little of a loosely held atom. Over all the modes, most of which carry little heat, the phonons' widths are on average 11.6% of their frequencies. Four-phonon collisions make 20% of the scattering of those that carry the heat.", "Half of the heat is carried by phonons below 27 cm⁻¹, and nine tenths below 166, in a spectrum that reaches 783 and whose widest gap runs from 575 to 685. Half is carried by free paths of over 9.3 nm, in modes that hold 0.36% of the heat capacity. Half is carried by phonons that are faster than 1.6 km/s, and half by those that live longer than 4.7 ps. These medians follow whichever modes still carry the heat, so more scattering can raise them.", "By frequency, in steps of 50 cm⁻¹ from zero, the shares of the heat are 79, 7, 3, 2, 2 and 2%, with 5% above 300. By branch, counted from the lowest at each wavevector, the first 6 carry 25, 32, 19, 2, 0 and 0%, and the other 93 together 21%.", "These are the 8 modes with the largest shares of the heat on this mesh of 125 wavevectors, each with its number of equivalent wavevectors, its frequency, speed and lifetime, and their joint share: branch 2 at q = (1/5, 1/5, 0), ×12, 20 cm⁻¹, 2.0 km/s, 9.5 ps, 18.2%; branch 3 at q = (1/5, 1/5, 0), ×12, 28 cm⁻¹, 2.6 km/s, 5.4 ps, 17.1%; branch 1 at q = (1/5, 1/5, 0), ×12, 15 cm⁻¹, 1.7 km/s, 11 ps, 14.1%; branch 2 at q = (2/5, 1/5, 1/5), ×24, 29 cm⁻¹, 1.5 km/s, 4.4 ps, 7.2%; branch 1 at q = (2/5, 1/5, 1/5), ×24, 26 cm⁻¹, 1.2 km/s, 4.5 ps, 4.7%; branch 1 at q = (2/5, 0, 0), ×6, 20 cm⁻¹, 1.4 km/s, 7.1 ps, 2.7%; branch 1 at q = (2/5, 2/5, 0), ×12, 30 cm⁻¹, 1.4 km/s, 3.8 ps, 2.4%; branch 2 at q = (2/5, 0, 0), ×6, 21 cm⁻¹, 1.4 km/s, 5.6 ps, 2.1%. The modes nearest Γ also stand for the longer waves that the mesh misses, so their shares, and those of the lowest frequencies, depend on the mesh. The four-phonon rates are sampled at random, so the lifetime and share of a mode that is scattered mostly that way can be far off.", "It would be 10% higher without four-phonon scattering, the same with one isotope of each element, and the same by relaxation times. Tunnelling between modes gives 65% of it, or 0.49 W/(m K), which is left out of the shares of the heat above. Our own correction for the longest sound waves, which phono3py's mesh samples poorly, gives 8% of the conductivity. In grains of 100 nm, whose walls scatter every phonon, it is 0.74 W/(m K), or 96% as much. Of the heat in those grains, tunnelling aside, half is carried below 27 cm⁻¹ and nine tenths below 190, and the lowest three branches carry 74%. Tunnelling isn't calculated again for the mean values without four-phonon scattering, with one isotope of each element and in grains, but is held at 0.49 W/(m K).", "By the fitted force constants, the lowest optical mode at Γ is 46 cm⁻¹, with 97% of its kinetic energy on Bi; and the lowest mode of the waves that double the cell, at H, is 30 cm⁻¹, with 93% of its kinetic energy on Bi. Under 40 cm⁻¹ the fit can be off by tens of cm⁻¹, and can hide a weak instability.", "At 600 K its phonons are strongly damped. Heat then also shifts their frequencies, which is left out, and can change the value by a third or more.", "A separate calculation of its harmonic spectrum, by frozen waves, found no imaginary mode at its own wavevectors.", "The remaining notes are on the crystal's structure and ground state.", "The ground state's Fermi level lies about 0.4 eV above a gap of about 2.8 eV, with 1 electron between them for every 33 atoms. A functional without exact exchange, or a high symmetry, can spread out a carrier that the real crystal traps."]}, "run_times": {"this_property": ["Drawing of randomly displaced supercells: 3 s on 4 vCPUs (Intel Xeon).", "r²SCAN single point, 48 runs: from 63 s (99 atoms, 12 k-points) to 3.9 min (165 atoms, 12 k-points) on 16 vCPUs (AMD EPYC), summing to 1.9 h.", "phono3py and FourPhonon, phonon Boltzmann transport with three-phonon scattering and randomly sampled four-phonon processes, after a fit of force constants to given forces (33 atoms, 125 three-phonon q-points): 3.0 min on 16 vCPUs (AMD EPYC).", "Together these used 31 vCPU-hours."]}}